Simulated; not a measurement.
{"property": "migration barrier, by several methods", "host": "ZnO", "host_structure": "wurtzite", "defect": "interstitial Zr", "charge": 4, "unpaired_electrons": 0, "definition": "The highest point of the lowest path that was found on which the guest can travel without end in at least one direction, counted from the defect's lowest form (a form is a relaxed local minimum), at a fixed charge and spin. As for diffusion in equilibrium, the path needn't pass through that form, though a guest that starts there has to get out of it first. The guest may take a host atom's site while that atom stays beside it (within 3.3 Å for the lowest form, unless the path has a lower one, and about 4.7 Å on the way, or 0.3 Å more in the larger cell). It leaves out the energy to form the defect, and any trapping at others. That path is r²SCAN's, for travel within the (0 0 1) plane. A rough first look in r²SCAN tried the charges +4, +3 and +2, and set aside +3 and +2, for which it had no lowest form that held its carriers. This one was taken as the only one left. It needn't be the stable one at a given Fermi level.", "in_every_method": "The structures are r²SCAN's, in fixed supercells on the host's r²SCAN lattice, and the other methods' values are at those. A method shares the doubts of those that it builds on. There is no zero-point, thermal or spin–orbit term, and the two functionals have no added dispersion term. The values are for supercells with no spin polarisation, and a state with opposite moments on two parts of the defect can be lower. A charged cell has a uniform background, and no correction, which would nearly cancel in a barrier.", "check_against_measurements": "The only measured barriers of interstitials in oxides were of H, Li and He in TiO₂, SnO₂ and In₂O₃. The methods agreed far better with each other than with those. The search can miss a lower form or path, which no later method would mend, and a measured barrier can include trapping or be along a harder direction.", "methods": [{"method": "r²SCAN", "program": "dft", "how": "Plane-wave PAW DFT, on the host's r²SCAN lattice, with the supercell fixed and all atoms free. Forms were relaxed from many starts and joined by climbing-image elastic bands, in r²SCAN at 420 eV, in 96 sites with one mean-value k-point. The search then went on from its low forms and hops in 300 sites with one mean-value k-point. In all it took 159 relaxations and 126 bands in r²SCAN. r²SCAN's barrier is from single points on the deciding structures, at 520 eV with 2×2×2 k-points. Those runs were made earlier, and aren't among the times below.", "known_error": "It missed 5 measured barriers in oxides by 0.42 eV on average (at worst 1.16 too low).", "doubts": ["Some of these results are doubtful; see the notes after them."], "barrier_eV": 1.39, "notes_on_the_results": {"doubts": ["In r²SCAN another form that isn't compact lies up to 0.4 eV below the one that the barrier counts from. It isn't the zero here, so the barrier may be too low by that much, or the defect may break up before it travels."]}}, {"method": "HSE06", "program": "dft", "how": "r²SCAN's value, plus the change from r²SCAN to HSE06 in self-consistent single points, in 96 sites at 520 eV with one mean-value k-point.", "known_error": "It missed 5 measured barriers in oxides by 0.44 eV on average (at worst 1.17 too low).", "barrier_eV": 1.51}, {"method": "RPA+ on r²SCAN's orbitals", "program": "dft", "how": "r²SCAN's value, plus the change from r²SCAN to exact exchange with random-phase correlation and a local short-range correction, evaluated once on r²SCAN's orbitals. That is for the whole cell of 96 sites at 500 eV, without the cores' correlation, at the one k-point (½, ½, 0).", "known_error": "It missed 5 measured barriers in oxides by 0.47 eV on average (at worst 1.16 too low). Another k-point moved its change by up to 0.24 eV in a test with a small gap, and by 0.03 or less in four others.", "barrier_eV": 1.45, "each_run_with_its_scf": ["27.4 minutes on 32 vCPUs, with 27 GiB", "36.4 minutes on 32 vCPUs, with 26 GiB"]}, {"method": "RPA+ on HSE06's orbitals", "program": "dft", "how": "HSE06's value, plus the change from HSE06 to exact exchange with random-phase correlation and a local short-range correction, evaluated once on HSE06's orbitals. That is for the whole cell of 96 sites at 500 eV, without the cores' correlation, at the one k-point (½, ½, 0).", "known_error": "It missed 5 measured barriers in oxides by 0.47 eV on average (at worst 1.16 too low). Other k-points moved its change by up to 0.05 eV in five hops in Si and Ge.", "barrier_eV": 1.47, "each_run_with_its_scf": ["39.2 minutes on 32 vCPUs, with 35 GiB", "38.7 minutes on 32 vCPUs, with 35 GiB"]}, {"method": "CCSD(T) embedded in RPA+", "program": "dft", "how": "The value in RPA+ on HSE06's orbitals, plus the change when coupled cluster with singles, doubles and perturbative triples replaces it for a region around the defect, in the same cell and at the same k-point. It keeps about 8 to 11 virtual natural orbitals for each occupied one, with an MP2 correction for more. The rest of the crystal stays in RPA+.", "known_error": "It missed 5 measured barriers in oxides by 0.46 eV on average (at worst 1.13 too low). A larger region or more virtual orbitals moved it by up to 0.03 eV in five simple closed-shell hops.", "why_null": "It wasn't run, since a region of whole shells, with all the nearest neighbours of the atoms that change, would have over about 48 occupied orbitals, the limit that was set for these machines' memory.", "barrier_eV": null}], "structures": {"about": "r²SCAN's places in the smaller cell, in Å, of the atoms near the change, at the minimum and then at the saddle, where like atoms are paired by nearness. The saddle needn't lie beside the minimum, so the arrows needn't show a single hop, and an atom's periodic image may be nearer to the guest than the place that is shown.", "unit_cell_ang": [[3.235, 0.0, 0.0], [-1.618, 2.802, 0.0], [0.0, 0.0, 5.211]], "supercell_ang": [[0.0, 0.0, 10.422], [0.0, 11.207, 0.0], [-9.705, -5.603, 0.0]], "atoms": ["Zr 0.00 0.00 0.00 → -0.83 -0.43 0.58", "Zn 2.91 -3.56 0.95 → 1.66 -3.04 0.25", "Zn 1.49 -2.80 -0.96 → 1.29 -1.10 -1.57", "O -0.12 -1.84 -0.71 → -0.02 -1.98 -0.41", "O 1.76 -4.67 -0.57 → 1.57 -4.74 -0.60", "O 1.70 -2.85 2.26 → 1.70 -2.84 2.16", "O 0.03 -0.03 1.99 → 0.06 -0.04 2.29", "O 3.24 -2.00 -0.56 → 3.05 -1.85 -0.65", "O -1.61 0.97 -0.62 → -1.70 0.90 -0.62", "O 1.68 0.87 -0.60 → 1.40 0.67 -0.56", "O 1.63 -2.82 -3.03 → 1.63 -2.72 -3.10", "O 3.22 -5.48 1.91 → 3.31 -5.65 1.96", "O 0.03 0.04 -3.14 → 0.09 -0.11 -3.10", "O 4.73 -2.85 1.91 → 4.90 -2.81 1.96", "O -3.19 -0.02 1.97 → -2.75 -0.10 1.75", "Zn 1.70 0.96 -2.67 → 1.67 1.12 -2.62", "Zn -0.12 -1.85 -2.92 → -0.18 -2.05 -3.37", "Zn 3.36 -5.82 -0.11 → 3.14 -5.74 0.00", "Zn 5.08 -2.79 -0.10 → 4.75 -2.79 -0.01", "Zn 3.38 -1.86 -2.68 → 3.45 -1.90 -2.68", "Zn 1.52 -4.78 2.85 → 1.69 -4.77 2.68", "Zn 3.28 -1.74 2.85 → 3.33 -1.85 2.69", "O -1.57 -2.81 2.00 → -1.46 -2.68 1.92", "Zn 1.67 -4.84 -2.71 → 1.62 -4.66 -2.57", "O 3.28 -0.01 -3.17 → 3.20 -0.01 -3.14", "O 4.87 -4.67 -0.61 → 4.67 -4.65 -0.65", "Zn 3.37 -0.10 0.05 → 3.23 0.04 0.10", "Zn -3.28 -0.05 0.02 → -3.52 0.03 -0.09", "Zn -1.68 -2.90 0.05 → -1.70 -3.11 -0.04", "Zn 4.93 -4.72 2.67 → 4.80 -4.62 2.62", "Zn -1.65 0.95 2.70 → -1.65 1.12 2.90", "O -3.21 -1.89 -0.62 → -3.14 -1.86 -0.57", "Zn 0.03 -1.96 2.73 → 0.12 -2.03 2.93", "Zn 0.09 -5.61 0.04 → 0.00 -5.73 0.02", "Zn 1.69 2.82 0.03 → 1.57 2.64 0.01", "Zn -1.55 2.91 0.03 → -1.66 2.81 0.00"]}, "run_times": ["r²SCAN single point, in the DFT code, 2 runs (97 atoms): 10 to 11 s each on 16 vCPUs (AMD EPYC).", "HSE06 single point, in the DFT code, 2 runs (97 atoms): 52 to 64 s each on 16 vCPUs (AMD EPYC).", "RPA+ single point on r²SCAN's orbitals, in the DFT code, 2 runs (97 atoms): 1,644 to 2,188 s each on 32 vCPUs (AMD EPYC).", "RPA+ single point on HSE06's orbitals, in the DFT code, 2 runs (97 atoms): 2,326 to 2,351 s each on 32 vCPUs (AMD EPYC)."]}